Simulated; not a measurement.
{"formula": "HfZrO4", "space_group": "I4_1md", "property": "electric field gradients and quadrupole couplings", "method": {"name": "r²SCAN", "program": "dft", "known_error": "In our tests on 74 crystals, 83 quadrupole couplings of various elements lay typically 10% from the measured ones, and within 25% four times in five, though small ones can be far off."}, "notes": ["The gradients are for atoms at rest. Vzz is the tensor's principal value of largest size. A coupling is the size of eQVzz/h, for the isotope's tabulated quadrupole moment Q (Stone, IAEA, INDC(NDS)-0833, 2021). A site's number counts its element's sites in the structure's order.", "Spin–orbit coupling is left out, which can move the gradients at and beside Hf. In our tests it moved some heavy elements' by next to nothing, and Bi's in Bi₂Se₃ by over half.", "The remaining notes are on the crystal's structure and ground state.", "The gap in r²SCAN is typically 20 to 30% too narrow, by our tests."], "values": {"sites": {"Hf": {"Vzz_1e21_V_per_m2": 15.4, "asymmetry": 0.04, "isotope": "177Hf", "quadrupole_coupling_size_MHz": 1253, "highest_NQR_line_MHz": 268}, "Zr": {"Vzz_1e21_V_per_m2": 6.01, "asymmetry": 0.02, "isotope": "91Zr", "quadrupole_coupling_size_MHz": 25.6, "highest_NQR_line_MHz": 7.67}, "O1": {"Vzz_1e21_V_per_m2": 0.8, "asymmetry": 0.37, "Vzz_axis": "at right angles to c", "isotope": "17O", "quadrupole_coupling_size_MHz": 0.495, "highest_NQR_line_MHz": 0.145}, "O2": {"Vzz_1e21_V_per_m2": 0.9, "asymmetry": 0.15, "Vzz_axis": "at right angles to c", "isotope": "17O", "quadrupole_coupling_size_MHz": 0.557, "highest_NQR_line_MHz": 0.166}, "O3": {"Vzz_1e21_V_per_m2": 0.92, "asymmetry": 0.07, "Vzz_axis": "at right angles to c", "isotope": "17O", "quadrupole_coupling_size_MHz": 0.571, "highest_NQR_line_MHz": 0.171}, "O4": {"Vzz_1e21_V_per_m2": 0.82, "asymmetry": 0.44, "Vzz_axis": "at right angles to c", "isotope": "17O", "quadrupole_coupling_size_MHz": 0.508, "highest_NQR_line_MHz": 0.147}, "O5": {"Vzz_1e21_V_per_m2": 0.86, "asymmetry": 0.15, "Vzz_axis": "at right angles to c", "isotope": "17O", "quadrupole_coupling_size_MHz": 0.534, "highest_NQR_line_MHz": 0.16}}}, "structure": {"cell": {"a": 7.178, "c": 10.43}, "sites": [["Hf", "8b", 0, 0.2502, 0], ["Zr", "8b", 0, 0.2498, 0.499], ["O", "4a", 0, 0, 0.0969], ["O", "4a", 0, 0, 0.3484], ["O", "4a", 0, 0, 0.5986], ["O", "4a", 0, 0, 0.8471], ["O", "16c", 0.2482, 0.2511, 0.1512]], "relaxed_in": "r²SCAN", "starting_structure": "a calculated one from the Materials Project"}, "ground_state": {"method": "r²SCAN", "program": "dft", "energy_above_hull_meV_per_atom": 37, "magnetic_order": "none"}, "notes_on_the_results": {"notes": ["By Löwdin's projections, O2's p orbital along the axis of Vzz holds 1.68 electrons, and the two across it 1.66 each on average; O3's p orbital along the axis of Vzz holds 1.68 electrons, and the two across it 1.66 each on average; O5's p orbital along the axis of Vzz holds 1.68 electrons, and the two across it 1.67 each on average. These counts move charge from anions to cations, so they compare only between sites with like neighbours, and to about 0.03 electron. In our tests an imbalance of under 0.2 electron followed the gradient poorly.", "The remaining notes are on the crystal's structure and ground state.", "The crystal's relaxation began in space group Cm with 24 atoms in the primitive cell, and ended within 0.03 Å of the higher symmetry of space group I4_1md."]}, "run_times": {"this_property": ["r²SCAN single point with electric field gradients (24 atoms, 144 k-points): 20 s on 16 vCPUs (AMD EPYC).", "r²SCAN single point (24 atoms, 144 k-points): 23 s on 16 vCPUs (AMD EPYC).", "Together these used 11 vCPU-minutes."]}}